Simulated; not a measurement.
{"formula": "C7H4N3OTl", "space_group": "P-1", "property": "electric field gradients and quadrupole couplings", "method": {"name": "r²SCAN+rVV10", "program": "dft", "known_error": "In our tests on 74 crystals, 83 quadrupole couplings of various elements lay typically 10% from the measured ones, and within 25% four times in five, though small ones can be far off."}, "notes": ["The gradients are for atoms at rest. Vzz is the tensor's principal value of largest size. A coupling is the size of eQVzz/h, for the isotope's tabulated quadrupole moment Q (Stone, IAEA, INDC(NDS)-0833, 2021). A site's number counts its element's sites in the structure's order.", "Spin–orbit coupling is left out, which can move the gradients at and beside Tl. In our tests it moved some heavy elements' by next to nothing, and Bi's in Bi₂Se₃ by over half.", "We haven't compared a gradient at Tl with measurement, so the known error doesn't cover it.", "Our tests had no ²H, and no ¹⁴N in a molecule. Where water or a CH₃, NH₃ or NH₄ group turns, a measured coupling is an average, and can be far smaller.", "The remaining notes are on the crystal's structure and ground state.", "The gap in r²SCAN+rVV10 is typically 20 to 30% too narrow, by our tests."], "caution": "Some of these results are doubtful; see the notes after them.", "structure": {"cell": {"a": 3.644, "b": 9.449, "c": 11.804, "alpha": 68.33, "beta": 87.68, "gamma": 79.98}, "sites": [["Tl", "2i", 0.1456, 0.45, 0.3653], ["C", "2i", 0.0368, 0.0442, 0.2408], ["C", "2i", 0.0692, 0.1288, 0.1168], ["C", "2i", 0.09, 0.7163, 0.9311], ["C", "2i", 0.1662, 0.8786, 0.6892], ["C", "2i", 0.2133, 0.8824, 0.2957], ["C", "2i", 0.2795, 0.6497, 0.8542], ["C", "2i", 0.4129, 0.8084, 0.2206], ["O", "2i", 0.3614, 0.6593, 0.4528], ["N", "2i", 0.1952, 0.804, 0.4132], ["N", "2i", 0.3187, 0.7299, 0.7354], ["N", "2i", 0.4207, 0.2548, 0.8378], ["H", "2i", 0.062, 0.6499, 0.0269], ["H", "2i", 0.2025, 0.9392, 0.5926], ["H", "2i", 0.2224, 0.0754, 0.0581], ["H", "2i", 0.4031, 0.5279, 0.8871]], "relaxed_in": "r²SCAN+rVV10", "starting_structure": "a measured one from the Crystallography Open Database"}, "values": {"sites": {"Tl": {"Vzz_1e21_V_per_m2": 7.64, "asymmetry": 0.59}, "C1": {"Vzz_1e21_V_per_m2": 2.53, "asymmetry": 0.59}, "C2": {"Vzz_1e21_V_per_m2": 3.37, "asymmetry": 0.14}, "C3": {"Vzz_1e21_V_per_m2": 3.19, "asymmetry": 0.04}, "C4": {"Vzz_1e21_V_per_m2": 2.79, "asymmetry": 0.69}, "C5": {"Vzz_1e21_V_per_m2": 1.69, "asymmetry": 0.29}, "C6": {"Vzz_1e21_V_per_m2": 2.58, "asymmetry": 0.75}, "C7": {"Vzz_1e21_V_per_m2": -3.79, "asymmetry": 0.09}, "O": {"Vzz_1e21_V_per_m2": 19.6, "asymmetry": 0.87, "isotope": "17O", "quadrupole_coupling_size_MHz": 12.1, "highest_NQR_line_MHz": 3.27}, "N1": {"Vzz_1e21_V_per_m2": -11.7, "asymmetry": 0.03, "Vzz_axis": "at 45° to its shortest bond (to C)", "isotope": "14N", "quadrupole_coupling_size_MHz": 5.77, "highest_NQR_line_MHz": 4.38}, "N2": {"Vzz_1e21_V_per_m2": -8.99, "asymmetry": 0.32, "Vzz_axis": "at 60° to its shortest bond (to C)", "isotope": "14N", "quadrupole_coupling_size_MHz": 4.45, "highest_NQR_line_MHz": 3.69}, "N3": {"Vzz_1e21_V_per_m2": -8.01, "asymmetry": 0.17, "Vzz_axis": "towards a neighbouring C", "isotope": "14N", "quadrupole_coupling_size_MHz": 3.96, "highest_NQR_line_MHz": 3.13}, "H1": {"Vzz_1e21_V_per_m2": 2.88, "asymmetry": 0.04, "isotope": "2H", "quadrupole_coupling_size_MHz": 0.199, "highest_NQR_line_MHz": 0.152}, "H2": {"Vzz_1e21_V_per_m2": 2.8, "asymmetry": 0.06, "isotope": "2H", "quadrupole_coupling_size_MHz": 0.193, "highest_NQR_line_MHz": 0.148}, "H3": {"Vzz_1e21_V_per_m2": 2.83, "asymmetry": 0.05, "isotope": "2H", "quadrupole_coupling_size_MHz": 0.196, "highest_NQR_line_MHz": 0.149}, "H4": {"Vzz_1e21_V_per_m2": 2.77, "asymmetry": 0.09, "isotope": "2H", "quadrupole_coupling_size_MHz": 0.192, "highest_NQR_line_MHz": 0.148}}}, "ground_state": {"method": "r²SCAN+rVV10", "program": "dft", "energy_above_hull_meV_per_atom": 366, "magnetic_order": "none"}, "notes_on_the_results": {"notes": ["By Löwdin's projections, N1's p orbital along the axis of Vzz holds 1.53 electrons, and the two across it 1.02 each on average; N2's p orbital along the axis of Vzz holds 1.56 electrons, and the two across it 1.15 each on average; N3's p orbital along the axis of Vzz holds 1.48 electrons, and the two across it 1.11 each on average. These counts move charge from anions to cations, so they compare only between sites with like neighbours, and to about 0.03 electron. In our tests such counts followed large changes of a gradient, but not always those of about 10%.", "Where the asymmetry is near 1, Vzz's sign and axis say little."]}, "run_times": {"this_property": ["r²SCAN+rVV10 single point with electric field gradients (32 atoms, 120 k-points): 16 s on 16 vCPUs (AMD EPYC).", "r²SCAN+rVV10 single point (32 atoms, 120 k-points): 21 s on 16 vCPUs (AMD EPYC).", "Together these used 9.9 vCPU-minutes."]}}